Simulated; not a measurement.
{"formula": "PtSbP", "space_group": "P2_1/c", "property": "plasma frequency and Fermi velocity", "method": {"name": "r²SCAN", "program": "The DFT code and BoltzTraP2 26.3.1", "known_error": "In our tests on 28 metals, its plasma frequencies missed the measured ones by 13% in the median and were mostly too high, most of all in the magnets Fe and FeSn, at 1.7 and 2.6 times the measured."}, "notes": ["BoltzTraP2 interpolated the bands from 1860 irreducible k-points. The sums over the Fermi surface are at 300 K, without spin–orbit coupling. The plasma frequency is Drude's, unscreened. All electrons are taken to have one mean free path λ, which isn't calculated. Correlations that make electrons heavier are left out."], "caution": "The crystal's structure or ground state is in some doubt; see the notes after the results.", "structure": {"cell": {"a": 6.307, "b": 6.125, "c": 6.3, "beta": 103.03}, "sites": [["Pt", "4e", 0.2271, 0.0187, 0.2416], ["Sb", "4e", 0.3455, 0.6197, 0.154], ["P", "4e", 0.1386, 0.125, 0.8603]], "relaxed_in": "r²SCAN", "starting_structure": "a calculated one from the Alexandria database"}, "values": {"plasma_frequency_eV": 1.58, "rms_fermi_velocity_1e5_m_per_s": 4.81, "resistivity_times_mean_free_path_1e-16_ohm_m2": 97.8, "lowest_plasma_frequency_eV": 1.46, "highest_plasma_frequency_eV": 1.78, "resistivity_times_mean_free_path_along_best_axis_1e-16_ohm_m2": 82.1, "resistivity_times_mean_free_path_along_worst_axis_1e-16_ohm_m2": 109}, "ground_state": {"method": "r²SCAN", "program": "dft", "energy_above_hull_meV_per_atom": 104, "magnetic_order": "none"}, "notes_on_the_results": {"notes": ["The plasma frequency is 1.78 eV at 17° from the normal to the bc plane, 1.49 along b and 1.46 at 17° from c, with a root mean square of 1.58. On their own k-mesh, these sums have 0.082 states per eV and atom at the Fermi level.", "The resistivity times λ is 82.1 × 10⁻¹⁶ Ω m² at 15° from the normal to the bc plane, 107 along b and 109 at 15° from c, with a harmonic mean of 97.8.", "The remaining notes are on the crystal's structure and ground state.", "Another structure of this formula, one built by analogy with a form of PtBiSb, in space group P2_13, lies 22 meV per atom below the crystal."]}, "run_times": {"this_property": ["r²SCAN single point with band energies, 8 runs (12 atoms, 200 k-points): from 11 s (bands at 320 k-points) to 54 s (bands at 930 k-points) on 16 vCPUs, summing to 4.3 min.", "BoltzTraP2, band interpolation and Boltzmann transport, 4 runs (12 atoms, 4 bands): from 3 s (96 irreducible k-points) to 14 s (1,860 irreducible k-points) on 4 vCPUs (AMD EPYC), summing to 24 s.", "Together these used 71 vCPU-minutes."]}}